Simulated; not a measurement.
{"formula": "FePO4", "space_group": "Cmcm", "property": "core-level binding energy in X-ray photoemission", "of": {"line": "P 2p3/2"}, "method": {"name": "r²SCAN+U (U = 2.5 eV on Fe) without the valence electrons' spin–orbit coupling, with a core electron taken out of one atom in a supercell of 96 atoms, and the valence electrons relaxed (ΔSCF)", "program": "dft", "known_error": "We have set no line with a U against a measurement. Without one, r²SCAN's own energies in crystals with a gap were usually too high, by up to 1.3 eV for a 1s line and 3.8 for others."}, "notes": ["The spins were started in the crystal's antiferromagnetic order.", "Counted from the valence band's top, an energy tells as much of that top as of the atom's charge, and a spectrum that is counted from the Fermi level would lie higher.", "The energies are the calculation's own, with no measured line to set their scale. In the supercell, the DFT code's search for a lower state of the electrons was off. Satellites, vibrations and surfaces are left out.", "The remaining notes are on the crystal's structure and ground state.", "In our tests on oxides, the gap in r²SCAN with a U missed measured ones by 0.5 eV on average, and was about as often too wide as too narrow.", "r²SCAN+U can choose the wrong magnetic order, or give one to a crystal that really has none."], "caution": "The crystal's structure or ground state is in some doubt; see the notes after the results.", "structure": {"cell": {"a": 5.233, "b": 7.805, "c": 6.363}, "sites": [["Fe", "4a", 0, 0, 0], ["P", "4c", 0, 0.3491, 0.25], ["O", "8f", 0, 0.2423, 0.0511], ["O", "8g", 0.2432, 0.4659, 0.25]], "relaxed_in": "r²SCAN+U (U = 2.5 eV on Fe)", "starting_structure": "a calculated one from the Materials Project"}, "values": {"binding_energy_from_the_valence_band_top_eV": 132.64, "counted_from": "the valence band's top"}, "ground_state": {"method": "r²SCAN+U", "program": "dft", "energy_above_hull_meV_per_atom": 0, "magnetic_order": "antiferromagnetic"}, "notes_on_the_results": {"notes": ["The same calculation in plain r²SCAN gives 132.72 eV.", "The hole leaves the supercell charged. The DFT code adds 0.43 eV for its periodic images, with the electrons' permittivity of 4.3 to 5.2 that it gives in PBEsol+U.", "The remaining notes are on the crystal's structure and ground state.", "In rougher runs, whose k-points may differ, another magnetic order has nearly the lowest one's energy, and a gap in r²SCAN+U that is about 0.3 eV narrower."]}, "run_times": {"this_property": ["r²SCAN+U single point (12 atoms, 32 k-points, spin-polarised): 7 s on 4 vCPUs (AMD EPYC).", "PBEsol+U DFPT permittivity and Born charges with their ground state (12 atoms, 144 k-points, 576-point k-mesh for the field's response in a reduced basis, spin-polarised): 2.8 min on 16 vCPUs (AMD EPYC).", "pydefect, image-charge correction: 2 s on 4 vCPUs (AMD EPYC).", "r²SCAN+U ΔSCF core-level binding energy from a ground state and a core-hole run (96 atoms, 4 k-points, spin-polarised): 2.9 min on 16 vCPUs (AMD EPYC).", "r²SCAN single point (12 atoms, 32 k-points, spin-polarised): 7 s on 4 vCPUs (AMD EPYC).", "r²SCAN ΔSCF core-level binding energy from a ground state and a core-hole run (96 atoms, 4 k-points, spin-polarised): 2.4 min on 16 vCPUs (AMD EPYC).", "Together these used 2.2 vCPU-hours."]}}